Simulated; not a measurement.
{"formula": "Ca2Pt3Cu", "space_group": "P6_3/mmc", "property": "electric field gradients and quadrupole couplings", "method": {"name": "r²SCAN", "program": "dft", "known_error": "These runs use's own PAW data, which differ from the ground state's."}, "notes": ["The gradients are for atoms at rest. Vzz is the tensor's principal value of largest size. A coupling is the size of eQVzz/h, for the isotope's tabulated quadrupole moment Q (Stone, IAEA, INDC(NDS)-0833, 2021).", "Spin–orbit coupling is left out, which can move the gradients at and beside Pt. In our tests it moved some heavy elements' by next to nothing, and Bi's in Bi₂Se₃ by over half.", "We haven't compared a gradient at Pt with measurement, so the known error doesn't cover it."], "caution": "Some of these results are doubtful; see the notes after them.", "structure": {"cell": {"a": 5.47, "c": 8.384}, "sites": [["Ca", "4f", "1/3", "2/3", 0.0636], ["Pt", "6h", 0.8329, 0.6658, 0.25], ["Cu", "2a", 0, 0, 0]], "relaxed_in": "r²SCAN", "starting_structure": "a calculated one from the Alexandria database"}, "values": {"sites": {"Ca": {"Vzz_1e21_V_per_m2": -0.64, "asymmetry": 0.0, "isotope": "43Ca", "quadrupole_coupling_size_MHz": 0.635, "highest_NQR_line_MHz": 0.136}, "Pt": {"Vzz_1e21_V_per_m2": -29.6, "asymmetry": 0.16, "Vzz_axis": "at right angles to c"}, "Cu": {"Vzz_1e21_V_per_m2": -5.39, "asymmetry": 0.0, "isotope": "63Cu", "quadrupole_coupling_size_MHz": 28.7, "highest_NQR_line_MHz": 14.3}}}, "ground_state": {"method": "r²SCAN", "program": "dft", "energy_above_hull_meV_per_atom": 25, "magnetic_order": "none"}, "notes_on_the_results": {"notes": ["By Löwdin's projections in the DFT code, Pt's d orbitals hold 9.12 electrons, and dxy + dx²−y² − (dxz + dyz)/2 − dz² is +0.14, with z along the axis of Vzz. These counts move charge from anions to cations, so they compare only between sites with like neighbours, and to about 0.03 electron. A positive imbalance makes Vzz more positive, but uneven p orbitals, which aren't counted, often outweigh it.", "The gradient at Pt is what is left of large parts that cancel.", "At Ca and Cu, a coarser mesh of k-points may change the gradient by up to a quarter, or by 0.04 × 10²¹ V/m² where it is small.", "The remaining notes are on the crystal's structure and ground state.", "The crystal lies 25 meV per atom above another structure of this formula, one built by analogy with a form of Ca₂Ni₃Cu, in space group R-3m."]}, "run_times": {"this_property": ["r²SCAN single point with electric field gradients (12 atoms, 1,152 k-points): 56 s on 4 vCPUs (Intel Xeon).", "r²SCAN single point with electric field gradients on a coarser k-mesh as a check (12 atoms, 486 k-points): 24 s on 4 vCPUs (Intel Xeon).", "r²SCAN single point (12 atoms, 486 k-points): 46 s on 4 vCPUs (Intel Xeon).", "Together these used 8.4 vCPU-minutes."]}}